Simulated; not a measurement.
{"formula": "Sc3Ni2Sn4", "space_group": "C2/m", "property": "electric field gradients and quadrupole couplings", "method": {"name": "r²SCAN", "program": "our DFT code", "known_error": "In our tests on 74 crystals, 83 quadrupole couplings of various elements lay typically 10% from the measured ones, and within 25% four times in five, though small ones can be far off."}, "notes": ["The gradients are for atoms at rest. Vzz is the tensor's principal value of largest size. A coupling is the size of eQVzz/h, for the isotope's tabulated quadrupole moment Q (Stone, IAEA, INDC(NDS)-0833, 2021). A site's number counts its element's sites in the structure's order.", "Spin–orbit coupling is left out, which can move the gradients at and beside Sn. In our tests it moved some heavy elements' by next to nothing, and Bi's in Bi₂Se₃ by over half.", "The gradient at Ni is less sure than the known error says. In our repeats of gradients over 0.3 × 10²¹ V/m² that passed our other checks, our DFT code's and VASP's sizes differed by over a quarter at 17 of 48 sites of Ni and 12 of 44 of Ir, against 4% of all others."], "caution": "Some of these results are doubtful; see the notes after them.", "structure": {"cell": {"a": 10.972, "b": 4.237, "c": 8.202, "beta": 106}, "sites": [["Sc", "2a", 0, 0, 0], ["Sc", "4i", 0.3655, 0, 0.3186], ["Ni", "4i", 0.2925, 0, 0.6025], ["Sn", "4i", 0.0774, 0, 0.378], ["Sn", "4i", 0.302, 0, 0.9162]], "relaxed_in": "r²SCAN", "starting_structure": "a guess, made by putting other elements into a known structure and scaling its cell"}, "values": {"sites": {"Sc1": {"Vzz_1e21_V_per_m2": 0.41, "asymmetry": 0.5, "Vzz_axis": "at 46° to its shortest bond (to Sn)", "isotope": "45Sc", "quadrupole_coupling_size_MHz": 2.18, "highest_NQR_line_MHz": 0.455}, "Sc2": {"Vzz_1e21_V_per_m2": 1.07, "asymmetry": 0.88, "Vzz_axis": "at 87° to its shortest bond (to Ni)", "isotope": "45Sc", "quadrupole_coupling_size_MHz": 5.71, "highest_NQR_line_MHz": 1.12}, "Ni": {"Vzz_1e21_V_per_m2": -1.36, "asymmetry": 0.22, "isotope": "61Ni", "quadrupole_coupling_size_MHz": 5.34, "highest_NQR_line_MHz": 2.69}, "Sn1": {"Vzz_1e21_V_per_m2": 15.5, "asymmetry": 0.02}, "Sn2": {"Vzz_1e21_V_per_m2": -17.6, "asymmetry": 0.57}}}, "ground_state": {"method": "r²SCAN", "program": "our DFT code", "energy_above_hull_meV_per_atom": 40, "magnetic_order": "none"}, "notes_on_the_results": {"notes": ["At Ni, Sn1 and Sn2, a coarser mesh of k-points may change the gradient by up to a quarter, or by 0.04 × 10²¹ V/m² where it is small.", "Where the asymmetry is near 1, Vzz's sign and axis say little."]}, "run_times": {"this_property": ["Our DFT code, r²SCAN single point with electric field gradients, 2 runs (9 atoms): 20 s (1,200 k-points) and 48 s (2,400 k-points) on 16 vCPUs (AMD EPYC)."]}}